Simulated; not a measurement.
{"subject": "Diffusion of Be along the Σ5 (310)[001] symmetric tilt boundary of Mo (bcc)", "series": ["Solutes and the host's own atoms diffusing along the Σ5 (310)[001] symmetric tilt boundary of Mo (bcc), in which the moving element changes", "Diffusion of Be along grain boundaries of Mo (bcc), in which the boundary changes", "Diffusion of Be along the Σ5 (310)[001] symmetric tilt boundary of metals, in which the host changes"], "method": "Plane-wave PAW r²SCAN, at a cutoff of 450 eV, with no spin–orbit coupling, zero-point energy, tunnelling or entropy. The periodic cell has 130 sites and one defect, 9.3 Å from its images. Its size is fixed, as are the atoms at its second boundary, 13.2 Å away. The perfect crystal's cell has 128 sites, and meshes that are about as dense. A learned potential proposed the defect's forms and the hops between them, some of several atoms at once, within about 4.5 Å of the boundary. An optimiser of ours then relaxed on r²SCAN's forces the forms that might be lowest, and the forms and saddles of the lowest routes, aiming at 0.03 eV/Å, on 5 k-points and with a Gaussian smearing of 0.25 eV. Those runs had no spin. Hops in which atoms pass from site to site in a ring round the cell were left out. Each relaxed hop was traced from end to end, in steps that move no atom by more than about 1 Å, so a short one may have no points but its ends and its top. No frequencies were calculated. Each energy is a single point on 26 k-points, with a search for lower electronic states, extrapolated from a smearing of 0.15 eV. There the program solves a few k-points and interpolates to the rest, and the search's trials take a coarser mesh. The other methods are such single points on r²SCAN's deciding structures, on 26 k-points, scaled to their own volume of Mo: PBEsol (300 eV, lengths × 0.9932) and RPBE (300 eV, lengths × 1.008). Lengths, charges and moments are r²SCAN's. A route is a chain of hops that carries Be on without end, at least partly along the named direction, and its migration barrier is its highest point over that defect's lowest form. A guest and its vacancy or extra atom travel together, within about half the cell's width, so routes on which they part are left out. Each activation energy counts from the lowest state in its own cell, so where the boundary binds the mover it can have a higher one than the crystal and still carry more. An activation energy adds the cost of forming that defect from the lowest state of Be in the same cell, with the host's atoms taken from or given to the perfect crystal.", "known_errors": "In random cases without a gap, a second search, twice as hard and on another potential, changed the easiest direction's value by 0.03 eV on average (2% of the mean value), and by over 0.1 eV in 4 of 32, and the other direction's by 0.02 eV on average (1% of the mean value), and by over 0.1 eV in 3 of 32. In tests, mostly of metals' grain boundaries, a new search in a cell of about twice the area changed the easiest direction's value by 0.15 eV on average (8% of the mean value), and by over 0.1 eV in 7 of 12, and the other direction's by 0.13 eV on average (6% of the mean value), and by over 0.1 eV in 3 of 11. One ordered boundary or interface at 0 K isn't a real one, which is more disordered and has many routes.", "lab_check": "This sort missed its lab check, of activation energies in metals. Differences between guests in one metal were off by 0.41 eV, or 148% of their measured size. Differences between metals' self-diffusion were off by 0.50 eV, or 54% of their measured size. Most guests' measurements are of the triple product, which includes segregation, and were compared with the route's top over the guest in the perfect crystal. The median of three of our higher-energy boundaries stood for a polycrystal. Each was taken in its easiest direction, though a real polycrystal needs the harder ones too.", "clean_boundary": {"method": "r²SCAN", "crystal": "bcc", "sigma": 5, "disorientation_deg": 36.87, "energy_J_m2": 1.835, "excess_volume_A": 0.24, "work_of_separation_J_m2": 4.91, "roomiest_hole_radius_A": 2.19, "roomiest_hole_radius_in_the_bulk_A": 1.76, "repeat_in_coincidence_cells": 1, "found_by": "A search of 1,734 trials on interatomic potentials, ranked by the learned PET-MAD, varied the grains' slide, the boundary's number of atoms and its repeat, at the crystal's composition. r²SCAN relaxed the lowest candidates, and this is the lowest of those that ended soundly, or the simplest that ties with it."}, "in_the_perfect_crystal": [{"defect": "Be on a site", "searched": {"PET-MAD": {"starts": 5, "forms": 1}, "r²SCAN": {"forms": 1}}, "forms": [{"form": "A", "Be": {"neighbours_A": {"Mo": [2.73, 2.73, 2.73, 2.73, 2.73, 2.73, 2.73, 2.73, 3.09, 3.1, 3.1, 3.1, 3.1, 3.1]}, "next_atom_beyond_those_A": 4.45, "Voronoi_volume_A3": 15.4, "from_the_nearest_Mo_site_A": 0.0, "Bader_charge_e": 0.71}, "over_the_lowest_form_eV": {"r²SCAN": 0.0}}], "lowest_form_over_the_lowest_state_of_Be_here_eV": {"r²SCAN": 0.0, "PBEsol": 0.0, "RPBE": 0.0}}, {"defect": "Be in place of Mo, with one Mo vacancy", "searched": {"PET-MAD": {"starts": 25, "forms": 8, "paths": 19}, "r²SCAN": {"forms": 8, "paths": 2, "further_tops_looked_at": 1}}, "forms": [{"form": "A", "Be": {"neighbours_A": {"Mo": [2.73, 2.73, 2.73, 2.73, 2.73, 2.73, 2.73, 2.74, 3.09, 3.09, 3.09, 3.09, 3.09, 3.1]}, "next_atom_beyond_those_A": 4.45, "Voronoi_volume_A3": 15.4, "from_the_nearest_Mo_site_A": 0.0, "Bader_charge_e": 0.71}, "emptiest_Mo_site_before_it_was_emptied": {"neighbours_A": {"Mo": [2.73, 2.73, 2.73, 2.73, 2.73, 2.73, 2.73, 2.73, 3.15, 3.15, 3.15, 3.15, 3.15, 3.15]}, "next_atom_beyond_those_A": 4.46, "Voronoi_volume_A3": 15.6}, "nearest_atom_to_that_site_now_A": 2.7, "Be_to_that_A": 5.23, "over_the_lowest_form_eV": {"r²SCAN": 0.0}}, {"form": "B", "Be": {"neighbours_A": {"Mo": [2.73, 2.73, 2.73, 2.73, 2.73, 2.73, 2.74, 2.74, 3.09, 3.09, 3.09, 3.09, 3.1, 3.11]}, "next_atom_beyond_those_A": 4.45, "Voronoi_volume_A3": 15.5, "from_the_nearest_Mo_site_A": 0.01, "Bader_charge_e": 0.71}, "emptiest_Mo_site_before_it_was_emptied": {"neighbours_A": {"Mo": [2.73, 2.73, 2.73, 2.73, 2.73, 2.73, 2.73, 2.73, 3.15, 3.15, 3.15, 3.15, 3.15, 3.15]}, "next_atom_beyond_those_A": 4.46, "Voronoi_volume_A3": 15.6}, "nearest_atom_to_that_site_now_A": 2.71, "Be_to_that_A": 6.86, "over_the_lowest_form_eV": {"r²SCAN": 0.01}}, {"form": "C", "Be": {"neighbours_A": {"Mo": [2.7, 2.7, 2.7, 2.72, 2.73, 2.73, 2.73, 3.09, 3.09, 3.09, 3.09, 3.09, 3.09]}, "next_atom_beyond_those_A": 4.44, "Voronoi_volume_A3": 16.7, "from_the_nearest_Mo_site_A": 0.02, "Bader_charge_e": 0.66}, "emptiest_Mo_site_before_it_was_emptied": {"neighbours_A": {"Mo": [2.73, 2.73, 2.73, 2.73, 2.73, 2.73, 2.73, 2.73, 3.15, 3.15, 3.15, 3.15, 3.15, 3.15]}, "next_atom_beyond_those_A": 4.46, "Voronoi_volume_A3": 15.6}, "nearest_atom_to_that_site_now_A": 2.67, "Be_to_that_A": 2.74, "over_the_lowest_form_eV": {"r²SCAN": 0.02}}, {"form": "D", "Be": {"neighbours_A": {"Mo": [2.73, 2.73, 2.73, 2.73, 2.73, 2.73, 2.73, 2.73, 3.08, 3.08, 3.09, 3.1, 3.1, 3.1]}, "next_atom_beyond_those_A": 4.45, "Voronoi_volume_A3": 15.4, "from_the_nearest_Mo_site_A": 0.0, "Bader_charge_e": 0.7}, "emptiest_Mo_site_before_it_was_emptied": {"neighbours_A": {"Mo": [2.73, 2.73, 2.73, 2.73, 2.73, 2.73, 2.73, 2.73, 3.15, 3.15, 3.15, 3.15, 3.15, 3.15]}, "next_atom_beyond_those_A": 4.46, "Voronoi_volume_A3": 15.6}, "nearest_atom_to_that_site_now_A": 2.7, "Be_to_that_A": 4.46, "over_the_lowest_form_eV": {"r²SCAN": 0.06}}, {"form": "E", "Be": {"neighbours_A": {"Mo": [2.7, 2.7, 2.7, 2.7, 2.73, 2.74, 2.74, 2.74, 3.05, 3.08, 3.08, 3.08, 3.08]}, "next_atom_beyond_those_A": 4.42, "Voronoi_volume_A3": 15.5, "from_the_nearest_Mo_site_A": 0.05, "Bader_charge_e": 0.61}, "emptiest_Mo_site_before_it_was_emptied": {"neighbours_A": {"Mo": [2.73, 2.73, 2.73, 2.73, 2.73, 2.73, 2.73, 2.73, 3.15, 3.15, 3.15, 3.15, 3.15, 3.15]}, "next_atom_beyond_those_A": 4.46, "Voronoi_volume_A3": 15.6}, "nearest_atom_to_that_site_now_A": 2.7, "Be_to_that_A": 3.2, "over_the_lowest_form_eV": {"r²SCAN": 0.21}}], "lowest_form_over_the_lowest_state_of_Be_here_eV": {"r²SCAN": 3.07, "PBEsol": 2.99, "RPBE": 2.77}, "main_hops": [{"hop": 1, "between_forms": ["C", "C"], "atoms_that_move_A": [["Be", 2.76]], "Be_at_the_top": {"neighbours_A": {"Mo": [2.59, 2.59, 2.59, 2.59, 2.59, 2.59]}, "next_atom_beyond_those_A": 3.39, "Voronoi_volume_A3": 18.6}, "top_over_its_two_ends_eV": {"r²SCAN": [0.5, 0.5]}, "top_over_the_lowest_form_eV": {"r²SCAN": 0.52}}, {"hop": 2, "between_forms": ["C", "E"], "atoms_that_move_A": [["Mo", 2.64]], "Mo_at_the_top": {"neighbours_A": {"Mo": [2.58, 2.59, 2.72, 2.74, 2.75], "Be": [2.67]}, "next_atom_beyond_those_A": 3.12, "Voronoi_volume_A3": 19.1, "Bader_charge_e": -0.0}, "top_over_its_two_ends_eV": {"r²SCAN": [1.27, 1.08]}, "top_over_the_lowest_form_eV": {"r²SCAN": 1.29}}], "lowest_route_in_any_direction": {"hops_in_a_repeat": 5, "repeat_A": 2.74, "highest_hop": 2, "migration_barrier_eV": {"r²SCAN": 1.29, "PBEsol": 1.21, "RPBE": 1.15}}}, {"defect": "Be as an interstitial, or on a site beside an interstitial Mo atom", "searched": {"PET-MAD": {"starts": 47, "forms": 5, "paths": 98}, "r²SCAN": {"forms": 1, "paths": 1}}, "forms": [{"form": "A", "Be": {"neighbours_A": {"Mo": [2.03, 2.03, 2.26, 2.26, 2.26, 2.26]}, "next_atom_beyond_those_A": 3.52, "Voronoi_volume_A3": 10.3, "from_the_nearest_Mo_site_A": 1.58, "Bader_charge_e": 1.01}, "over_the_lowest_form_eV": {"r²SCAN": 0.0}}], "lowest_form_over_the_lowest_state_of_Be_here_eV": {"r²SCAN": 3.15, "PBEsol": 3.23, "RPBE": 3.0}, "main_hops": [{"hop": 1, "between_forms": ["A", "A"], "atoms_that_move_A": [["Be", 1.58]], "Be_at_the_top": {"neighbours_A": {"Mo": [2.1, 2.1, 2.1, 2.1]}, "next_atom_beyond_those_A": 2.76, "Voronoi_volume_A3": 11.0, "Bader_charge_e": 0.99}, "top_over_its_two_ends_eV": {"r²SCAN": [0.81, 0.81]}, "top_over_the_lowest_form_eV": {"r²SCAN": 0.81}}], "lowest_route_in_any_direction": {"hops_in_a_repeat": 2, "repeat_A": 3.15, "highest_hop": 1, "migration_barrier_eV": {"r²SCAN": 0.81, "PBEsol": 0.73, "RPBE": 0.72}}}], "at_the_boundary": [{"defect": "Be on a site", "searched": {"PET-MAD": {"starts": 21, "forms": 5}, "r²SCAN": {"forms": 2}}, "forms": [{"form": "A", "Be": {"height_A": 1.39, "neighbours_A": {"Mo": [2.47, 2.53, 2.55, 2.6, 2.66, 2.73, 2.87, 2.87, 2.88, 2.9]}, "next_atom_beyond_those_A": 3.36, "Voronoi_volume_A3": 15.1, "from_the_nearest_Mo_site_A": 0.35, "Bader_charge_e": 0.86}, "over_the_lowest_form_eV": {"r²SCAN": 0.0}}], "lowest_form_over_the_lowest_state_of_Be_here_eV": {"r²SCAN": 0.65, "PBEsol": 0.66, "RPBE": 0.63}}, {"defect": "Be in place of Mo, with one Mo vacancy", "not_calculated": "The learned potential put this defect's forms, and any routes that it found, over 1 eV above another's."}, {"defect": "Be as an interstitial, or on a site beside an interstitial Mo atom", "searched": {"PET-MAD": {"starts": 155, "forms": 32, "paths": 46}, "r²SCAN": {"forms": 3, "paths": 5}}, "forms": [{"form": "A", "Be": {"height_A": 0.0, "neighbours_A": {"Mo": [2.28, 2.28, 2.39, 2.39, 2.4, 2.4, 2.47, 2.48]}, "next_atom_beyond_those_A": 3.02, "Voronoi_volume_A3": 11.2, "from_the_nearest_Mo_site_A": 2.01}, "over_the_lowest_form_eV": {"r²SCAN": 0.0}}, {"form": "B", "Be": {"height_A": 1.25, "neighbours_A": {"Mo": [2.27, 2.28, 2.43, 2.48, 2.51, 2.52, 2.6, 2.75]}, "next_atom_beyond_those_A": 2.97, "Voronoi_volume_A3": 12.7, "from_the_nearest_Mo_site_A": 1.0, "Bader_charge_e": 1.11}, "Mo_atom_farthest_off_a_site": {"height_A": 0.5, "neighbours_A": {"Be": [2.27], "Mo": [2.38, 2.48, 2.6, 2.63, 2.69, 2.87]}, "next_atom_beyond_those_A": 2.91, "Voronoi_volume_A3": 14.0, "from_the_nearest_Mo_site_A": 1.34}, "Be_to_that_A": 2.27, "host_atoms_well_off_their_sites": 1, "over_the_lowest_form_eV": {"r²SCAN": 1.37}}], "lowest_form_over_the_lowest_state_of_Be_here_eV": {"r²SCAN": 0.0, "PBEsol": 0.0, "RPBE": 0.0}, "main_hops": [{"hop": 1, "between_forms": ["A", "B"], "atoms_that_move_A": [["Be", 2.61], ["Mo", 1.4]], "Be_at_the_top": {"height_A": 0.88, "neighbours_A": {"Mo": [2.23, 2.25, 2.34, 2.38, 2.41, 2.6]}, "next_atom_beyond_those_A": 3.09, "Voronoi_volume_A3": 13.4, "Bader_charge_e": 1.16}, "top_over_its_two_ends_eV": {"r²SCAN": [2.21, 0.84]}, "top_over_the_lowest_form_eV": {"r²SCAN": 2.21}}], "lowest_route_along_[001]": {"hops_in_a_repeat": 3, "repeat_A": {"[001]": 1.58, "[1-30]": 4.98}, "highest_hop": 1, "migration_barrier_eV": {"r²SCAN": 2.21, "PBEsol": 2.0, "RPBE": 1.98}}, "lowest_route_along_[1-30]": {"hops_in_a_repeat": 3, "repeat_A": {"[001]": 1.58, "[1-30]": 4.98}, "highest_hop": 1, "migration_barrier_eV": {"r²SCAN": 2.21, "PBEsol": 2.0, "RPBE": 1.98}}}], "result": {"in the perfect crystal": {"carried_in_r²SCAN_by": "Be as an interstitial, or on a site beside an interstitial Mo atom", "activation_energy_eV": {"r²SCAN": 3.95, "PBEsol": 3.96, "RPBE": 3.72}}, "along [001]": {"carried_in_r²SCAN_by": "Be as an interstitial, or on a site beside an interstitial Mo atom", "activation_energy_eV": {"r²SCAN": 2.21, "PBEsol": 2.0, "RPBE": 1.98}}, "along [1-30]": {"carried_in_r²SCAN_by": "Be as an interstitial, or on a site beside an interstitial Mo atom", "activation_energy_eV": {"r²SCAN": 2.21, "PBEsol": 2.0, "RPBE": 1.98}}, "segregation_energy_eV_negative_if_bound": {"r²SCAN": -1.16, "PBEsol": -1.07, "RPBE": -1.05}, "easiest_top_over_the_lowest_state_in_the_perfect_crystal_eV": {"r²SCAN": 1.06, "PBEsol": 0.94, "RPBE": 0.93}, "easiest_direction_less_the_perfect_crystal_eV": {"r²SCAN": -1.74, "PBEsol": -1.96, "RPBE": -1.74}, "agreement": "The methods agree on the sign. In r²SCAN, PBEsol and RPBE the activation energy is lower along the boundary. They span 0.22 eV, or 11% of the largest.", "with_the_segregation_energy_counted": {"about": "That difference plus the segregation energy is the change in the activation energy of the flux of Be, while it's dilute and in equilibrium with the perfect crystal. A strongly bound one soon fills its sites, and then gains less.", "easiest_direction_less_the_perfect_crystal_eV": {"r²SCAN": -2.9, "PBEsol": -3.03, "RPBE": -2.79}, "agreement": "The methods agree on the sign. In r²SCAN, PBEsol and RPBE that flux has a lower activation energy along the boundary. They span 0.24 eV, or 8% of the largest."}, "log10_rates": {"about": "The common logarithm of (kT/h) exp(−E/kT), per second, with that activation energy as E. The prefactor is assumed, and entropies and correlation are left out, so it may be off by a few powers of ten.", "at_100_C": {"easiest direction": {"r²SCAN": -17.0, "PBEsol": -14.1, "RPBE": -13.9, "spread": 3.1}, "perfect crystal": {"r²SCAN": -40.5, "PBEsol": -40.6, "RPBE": -37.4, "spread": 3.2}}, "at_400_C": {"easiest direction": {"r²SCAN": -3.4, "PBEsol": -1.8, "RPBE": -1.7, "spread": 1.7}, "perfect crystal": {"r²SCAN": -16.4, "PBEsol": -16.5, "RPBE": -14.7, "spread": 1.8}}}}, "structures": {"of": "Be as an interstitial, or on a site beside an interstitial Mo atom, at the boundary, relaxed in r²SCAN", "cell_A": [[7.8769, 4.9818, 0.0], [-7.8769, 4.9818, 0.0], [0.0, 0.0, 26.3914]], "boundary_at_z_A": 13.2, "symbols": "Mo Mo Mo Mo Mo Mo Mo Mo Mo Mo Mo Mo Mo Mo Mo Mo Mo Mo Mo Mo Mo Mo Mo Mo Mo Mo Mo Mo Mo Mo Mo Mo Mo Mo Mo Mo Mo Mo Mo Mo Mo Mo Mo Mo Mo Mo Mo Mo Mo Mo Mo Mo Mo Mo Mo Mo Mo Mo Mo Mo Mo Mo Mo Mo Mo Mo Mo Mo Mo Mo Mo Mo Mo Mo Mo Mo Mo Mo Mo Mo Mo Mo Mo Mo Mo Mo Mo Mo Mo Mo Mo Mo Mo Mo Mo Mo Mo Mo Mo Mo Mo Mo Mo Mo Mo Mo Mo Mo Mo Mo Mo Mo Mo Mo Mo Mo Mo Mo Mo Mo Mo Mo Mo Mo Mo Mo Mo Mo Mo Mo Be", "lowest_form_A": [[-3.15, 9.43, 0.0], [-3.57, 6.48, 1.19], [-2.73, 6.48, 25.2], [0.0, 9.43, 0.0], [-0.42, 6.48, 1.19], [0.42, 6.48, 25.2], [1.58, 4.44, 0.0], [1.15, 1.5, 1.19], [2.0, 1.5, 25.2], [3.15, 9.43, 0.0], [2.73, 6.48, 1.19], [3.57, 6.48, 25.2], [6.3, 9.43, 0.0], [5.88, 6.48, 1.19], [6.72, 6.48, 25.2], [-1.88, 8.48, 2.11], [-1.9, 5.47, 3.1], [-3.46, 7.48, 4.1], [-1.87, 9.46, 5.09], [-1.87, 6.47, 6.07], [-3.44, 8.47, 7.08], [-3.43, 5.47, 8.06], [-1.84, 7.46, 9.01], [-0.25, 9.5, 10.02], [-3.39, 6.45, 10.99], [-1.77, 8.51, 11.82], [-1.56, 5.53, 13.15], [-1.28, 8.43, 14.39], [-2.91, 6.45, 15.4], [-2.87, 9.48, 16.35], [-1.3, 7.47, 17.34], [-2.87, 5.47, 18.33], [-2.86, 8.47, 19.31], [-1.28, 6.47, 20.32], [-1.27, 9.46, 21.3], [-2.84, 7.48, 22.29], [-4.4, 5.47, 23.29], [-1.27, 8.48, 24.29], [1.27, 8.48, 2.1], [1.26, 5.47, 3.1], [-0.3, 7.48, 4.1], [1.28, 9.46, 5.09], [1.28, 6.47, 6.08], [-0.28, 8.47, 7.08], [-0.28, 5.48, 8.08], [1.31, 7.46, 9.05], [2.88, 9.46, 10.07], [-0.24, 6.44, 11.05], [1.24, 8.45, 11.98], [1.56, 5.5, 13.2], [1.93, 8.45, 14.41], [0.25, 6.47, 15.3], [0.27, 9.47, 16.32], [1.85, 7.47, 17.33], [0.27, 5.49, 18.31], [0.29, 8.47, 19.31], [1.87, 6.47, 20.32], [1.88, 9.46, 21.3], [0.31, 7.48, 22.29], [-1.25, 5.47, 23.29], [1.88, 8.48, 24.29], [2.84, 3.5, 2.1], [2.83, 0.49, 3.1], [1.27, 2.5, 4.11], [2.85, 4.48, 5.09], [2.86, 1.49, 6.08], [1.29, 3.49, 7.08], [1.3, 0.5, 8.08], [2.88, 2.48, 9.06], [4.45, 4.5, 10.04], [1.32, 1.49, 11.09], [2.86, 3.45, 12.0], [3.14, 0.55, 13.24], [3.35, 3.53, 14.57], [1.82, 1.46, 15.34], [1.82, 4.52, 16.37], [3.42, 2.48, 17.38], [1.85, 0.5, 18.32], [1.86, 3.49, 19.32], [3.44, 1.49, 20.32], [3.45, 4.48, 21.3], [1.88, 2.5, 22.29], [0.32, 0.49, 23.29], [3.46, 3.5, 24.29], [4.42, 8.48, 2.1], [4.41, 5.47, 3.1], [2.85, 7.48, 4.11], [4.43, 9.46, 5.08], [4.43, 6.47, 6.08], [2.86, 8.47, 7.09], [2.87, 5.48, 8.09], [4.45, 7.46, 9.07], [6.03, 9.46, 10.07], [2.89, 6.45, 11.1], [4.36, 8.47, 11.99], [4.73, 5.37, 13.19], [5.1, 8.46, 14.4], [3.43, 6.48, 15.3], [3.42, 9.46, 16.32], [5.0, 7.46, 17.32], [3.43, 5.49, 18.31], [3.44, 8.47, 19.31], [5.02, 6.47, 20.31], [5.03, 9.46, 21.31], [3.46, 7.48, 22.29], [1.9, 5.47, 23.29], [5.03, 8.48, 24.29], [7.57, 8.48, 2.11], [7.56, 5.47, 3.1], [6.0, 7.48, 4.11], [7.58, 9.46, 5.09], [7.58, 6.47, 6.08], [6.01, 8.47, 7.09], [6.02, 5.49, 8.08], [7.6, 7.47, 9.06], [9.18, 9.47, 10.07], [6.02, 6.48, 11.1], [7.53, 8.45, 11.99], [7.89, 5.5, 13.19], [8.22, 8.45, 14.41], [6.56, 6.45, 15.3], [6.58, 9.47, 16.32], [8.14, 7.46, 17.34], [6.58, 5.48, 18.31], [6.59, 8.47, 19.31], [8.17, 6.47, 20.31], [8.18, 9.46, 21.3], [6.6, 7.48, 22.29], [5.05, 5.47, 23.29], [8.18, 8.48, 24.29], [4.73, 2.35, 13.2]], "top_of_the_easiest_route_A": [[-3.15, 9.43, 0.0], [-3.57, 6.48, 1.19], [-2.73, 6.48, 25.2], [0.0, 9.43, 0.0], [-0.42, 6.48, 1.19], [0.42, 6.48, 25.2], [1.58, 4.44, 0.0], [1.15, 1.5, 1.19], [2.0, 1.5, 25.2], [3.15, 9.43, 0.0], [2.73, 6.48, 1.19], [3.57, 6.48, 25.2], [6.3, 9.43, 0.0], [5.88, 6.48, 1.19], [6.72, 6.48, 25.2], [-1.89, 8.46, 2.1], [-1.9, 5.43, 3.1], [-3.47, 7.43, 4.11], [-1.89, 9.4, 5.08], [-1.88, 6.4, 6.09], [-3.46, 8.38, 7.08], [-3.44, 5.4, 8.1], [-1.85, 7.36, 9.07], [-0.24, 9.34, 9.94], [-3.39, 6.43, 11.11], [-1.46, 8.41, 11.94], [-1.58, 5.65, 13.22], [-1.29, 8.59, 14.41], [-2.89, 6.61, 15.32], [-2.86, 9.6, 16.35], [-1.28, 7.58, 17.34], [-2.86, 5.58, 18.32], [-2.85, 8.56, 19.32], [-1.27, 6.55, 20.32], [-1.27, 9.52, 21.3], [-2.84, 7.53, 22.29], [-4.4, 5.5, 23.29], [-1.27, 8.5, 24.29], [1.26, 8.46, 2.1], [1.25, 5.43, 3.1], [-0.32, 7.43, 4.1], [1.27, 9.4, 5.08], [1.27, 6.4, 6.08], [-0.3, 8.37, 7.06], [-0.3, 5.38, 8.09], [1.31, 7.34, 9.06], [2.89, 9.35, 10.05], [-0.21, 6.28, 11.06], [1.3, 8.4, 11.98], [1.62, 5.67, 13.27], [1.93, 8.58, 14.41], [0.27, 6.62, 15.32], [0.29, 9.6, 16.33], [1.86, 7.57, 17.34], [0.29, 5.59, 18.33], [0.3, 8.56, 19.31], [1.87, 6.54, 20.32], [1.88, 9.52, 21.3], [0.31, 7.53, 22.29], [-1.25, 5.5, 23.29], [1.88, 8.5, 24.29], [2.84, 3.48, 2.1], [2.82, 0.46, 3.1], [1.26, 2.45, 4.11], [2.84, 4.42, 5.09], [2.85, 1.42, 6.09], [1.27, 3.4, 7.09], [1.29, 0.4, 8.04], [2.86, 2.39, 9.11], [4.45, 4.35, 10.03], [1.25, 1.28, 10.95], [2.08, 3.12, 12.34], [3.21, 0.61, 13.22], [3.44, 3.66, 14.52], [1.85, 1.62, 15.31], [1.86, 4.62, 16.35], [3.44, 2.59, 17.36], [1.87, 0.6, 18.31], [1.87, 3.58, 19.31], [3.45, 1.56, 20.32], [3.46, 4.54, 21.31], [1.88, 2.54, 22.29], [0.32, 0.52, 23.29], [3.46, 3.52, 24.29], [4.41, 8.46, 2.11], [4.4, 5.44, 3.1], [2.84, 7.43, 4.11], [4.42, 9.4, 5.1], [4.42, 6.4, 6.08], [2.86, 8.38, 7.08], [2.84, 5.37, 8.07], [4.42, 7.36, 9.07], [5.98, 9.37, 10.1], [2.91, 6.25, 11.07], [4.28, 8.32, 12.05], [4.96, 5.79, 13.34], [5.07, 8.62, 14.45], [3.45, 6.62, 15.34], [3.43, 9.6, 16.34], [5.02, 7.58, 17.34], [3.45, 5.58, 18.33], [3.45, 8.56, 19.31], [5.03, 6.54, 20.32], [5.03, 9.52, 21.3], [3.46, 7.53, 22.29], [1.9, 5.5, 23.29], [5.03, 8.5, 24.29], [7.56, 8.46, 2.1], [7.55, 5.44, 3.1], [5.98, 7.43, 4.11], [7.57, 9.4, 5.09], [7.57, 6.4, 6.07], [5.99, 8.39, 7.1], [5.99, 5.38, 8.03], [7.55, 7.37, 9.05], [9.11, 9.32, 10.1], [6.01, 6.27, 10.98], [7.2, 8.21, 12.16], [8.01, 5.68, 13.25], [8.18, 8.65, 14.46], [6.6, 6.62, 15.33], [6.59, 9.61, 16.36], [8.17, 7.58, 17.34], [6.6, 5.58, 18.32], [6.6, 8.56, 19.32], [8.18, 6.55, 20.32], [8.18, 9.52, 21.31], [6.61, 7.53, 22.29], [5.05, 5.5, 23.29], [8.18, 8.5, 24.29], [4.23, 3.74, 12.31]]}, "run_times": ["search for forms and paths on the learned potential PET-MAD, 16 runs (127 to 131 atoms): 1 to 1,739 s each on 8 vCPUs (AMD EPYC 9755).", "search for forms and paths on the learned potential PET-MAD, 2 runs (129 to 131 atoms): 966 to 1,646 s each on 16 vCPUs (AMD EPYC 9755, Intel Xeon 6975P-C).", "force constants on the learned potential PET-MAD, from which DFT's optimiser starts, 6 runs (130 to 131 atoms): 35 to 109 s each on 8 vCPUs (AMD EPYC 9755).", "r²SCAN relaxations of forms, paths and saddles in the DFT code, 6 runs (130 to 131 atoms): 26 to 63 s each on one H100.", "r²SCAN single point, with a search for lower electronic states, in the DFT code, 14 runs (127 to 131 atoms): 33 to 54 s each on one H100.", "PBEsol stresses of the perfect crystal, for its lattice, in the DFT code (1 atoms): 5 s on 16 vCPUs (AMD EPYC).", "PBEsol single point, with a search for lower electronic states, in the DFT code, 9 runs (127 to 131 atoms): 22 to 39 s each on one H100.", "RPBE stresses of the perfect crystal, for its lattice, in the DFT code (1 atoms): 4 s on 16 vCPUs (AMD EPYC).", "RPBE single point, with a search for lower electronic states, in the DFT code, 9 runs (127 to 131 atoms): 16 to 25 s each on one H100.", "r²SCAN single point, with a search for lower electronic states, in the DFT code, 2 runs (128 to 130 atoms): 265 to 606 s each on 16 vCPUs (AMD EPYC).", "PBEsol single point, with a search for lower electronic states, in the DFT code, 2 runs (128 to 130 atoms): 143 to 260 s each on 16 vCPUs (AMD EPYC).", "RPBE single point, with a search for lower electronic states, in the DFT code, 2 runs (128 to 130 atoms): 108 to 254 s each on 16 vCPUs (AMD EPYC).", "r²SCAN relaxations of forms, paths and saddles in the DFT code, 12 runs (127 to 129 atoms): 339 to 1,246 s each on 8 vCPUs (AMD EPYC 9755)."]}